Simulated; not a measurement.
{"formula": "MnPd2F8", "space_group": "C2/c", "property": "magnetic ground state among collinear orders", "method": {"name": "r²SCAN+U (U = 1.7 eV on Mn)", "program": "dft", "known_error": "On oxides and halides with a U in our tests, it told rightly whether a magnet has a net moment or is an antiferromagnet in 158 of 184, missed measured ordered moments by 0.3 μB on average, and gave an order to 10 of 11 that really have none. Its competing phases and elements may have used any of our builds. Put on one zero, their energies agreed within 0.13 meV per atom in nine of ten, but about one magnetic run in fifty ended in another state."}, "notes": ["The moments are spins alone, and a site's is that within a sphere whose radius is about 0.4 of its atom's shortest bond."], "caution": "Some of these results are doubtful; see the notes after them.", "values": {"magnetic_order": "antiferromagnetic", "kind_of_order_is_decided_in_this_method": true, "net_moment_μB_per_formula_unit": 0.0, "site_moments_μB": {"Mn": [3.28, -3.28], "Pd": [0.33, -0.33, 0.29, -0.29]}, "list_of_orders": [{"order": "the ground state's order (spins opposed in half of the Mn–Pd pairs at 3.60 Å, half at 3.65 Å, all of the Pd–Pd pairs at 3.70 Å and none of the Mn–Pd pairs at 3.82 Å)", "energy_meV_per_magnetic_atom": -12.0}, {"order": "spins opposed in all of the Mn–Pd pairs at 3.60 Å, all at 3.65 Å, none of the Pd–Pd pairs at 3.70 Å and none of the Mn–Pd pairs at 3.82 Å", "energy_meV_per_magnetic_atom": -2.4}, {"order": "parallel spins", "energy_meV_per_magnetic_atom": 0}, {"order": "Mn opposed to Pd (spins opposed in all of the Mn–Pd pairs at 3.60 Å, all at 3.65 Å, none of the Pd–Pd pairs at 3.70 Å and all of the Mn–Pd pairs at 3.82 Å)", "energy_meV_per_magnetic_atom": 8.3}]}, "structure": {"cell": {"a": 10.392, "b": 8.447, "c": 7.42, "beta": 110.6}, "sites": [["Mn", "4e", 0, 0.1664, 0.25], ["Pd", "8f", 0.134, 0.4924, 0.5857], ["F", "8f", 0.1215, 0.2728, 0.5069], ["F", "8f", 0.1297, 0.0135, 0.2912], ["F", "8f", 0.1377, 0.4158, 0.8404], ["F", "8f", 0.138, 0.2905, 0.1716]], "relaxed_in": "r²SCAN+U (U = 1.7 eV on Mn)", "starting_structure": "a calculated one from the Alexandria database"}, "ground_state": {"method": "r²SCAN+U", "program": "dft", "energy_above_hull_meV_per_atom": 113}, "notes_on_the_results": {"notes": ["By their coarse meshes of k-points, the list's energies can be several meV off.", "Spins are parallel out to 2.63 Å, and opposed in half of the Mn–Pd pairs at 3.60 Å and in half at 3.65 Å.", "This is the lowest state found from 20 collinear starts. The list's distances and energies, per Mn or Pd atom, are from rougher runs with fewer k-points, on the structure relaxed from parallel spins. With the two compared states relaxed and with the full k-points, this state lies 12.4 meV per Mn or Pd atom below parallel spins. The list leaves out further states, from +2.3 up.", "In its magnetic order, a distortion shifts atoms by up to 0.02 Å, which is averaged out in the structure that is given.", "The electrons with a U may settle in several states, and this is the lowest that a search found in this cell.", "The crystal has moments on Pd, which has no U, and in our tests on such compounds the gap in r²SCAN+U was typically a third of HSE06's."]}}